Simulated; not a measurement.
{"formula": "In2HfF6", "space_group": "P-3m1", "property": "spin–orbit splittings at the band edges", "method": {"name": "r²SCAN with spin–orbit coupling", "program": "dft", "known_error": "In our tests on 11 semiconductors with no atom heavier than tellurium, r²SCAN's split-off energies were typically 5% under the measured ones (in Carrier and Wei, arXiv:cond-mat/0403409), while its gaps are usually too narrow, and its spin splittings have had only one test against measurement (Sakano et al., arXiv:1205.3005)."}, "notes": ["The bands, and so the gap, were made self-consistent with spin–orbit coupling, with no atom moved.", "The crystal has an inversion, which with time reversal keeps every level twofold, so no band's spins are split.", "The remaining notes are on the crystal's structure and ground state.", "The gap of a halide in r²SCAN is typically 25 to 35% too narrow, by our tests."], "caution": "The crystal's structure or ground state is in some doubt; see the notes after the results.", "structure": {"cell": {"a": 5.778, "c": 6.576}, "sites": [["In", "2d", "1/3", "2/3", 0.5873], ["Hf", "1a", 0, 0, 0], ["F", "6i", 0.1625, 0.8375, 0.8223]], "relaxed_in": "r²SCAN", "starting_structure": "a calculated one from the Open Quantum Materials Database"}, "values": {"r²SCAN_gap_without_the_coupling_eV": 1.29, "r²SCAN_gap_with_the_coupling_eV": 1.28, "valence_top_at": "Γ", "conduction_bottom_at": "K", "valence_spin_splitting_meV": 0, "valence_spin_splitting_coefficient_α_eV_Å": 0, "conduction_spin_splitting_meV": 0, "conduction_spin_splitting_coefficient_α_eV_Å": 0}, "ground_state": {"method": "r²SCAN", "program": "dft", "energy_above_hull_meV_per_atom": 27, "magnetic_order": "none"}, "notes_on_the_results": {"notes": ["Without the coupling, neither edge is a threefold level that lies clear of the other bands, so no split-off energy is given.", "The remaining notes are on the crystal's structure and ground state.", "The crystal's relaxation moved far from the starting structure."]}, "run_times": {"this_property": ["r²SCAN+SOC single point with band energies (9 atoms, 4×4×4 k-mesh, with a search for the band edges over many further k-points): 6 s on 16 vCPUs (AMD EPYC)."]}}